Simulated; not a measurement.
{"formula": "Mg2Au2SbAs", "space_group": "Pm", "property": "electric field gradients and quadrupole couplings", "method": {"name": "r²SCAN", "program": "dft", "known_error": "These runs use's own PAW data, which differ from the ground state's."}, "notes": ["The gradients are for atoms at rest. Vzz is the tensor's principal value of largest size. A coupling is the size of eQVzz/h, for the isotope's tabulated quadrupole moment Q (Stone, IAEA, INDC(NDS)-0833, 2021). A site's number counts its element's sites in the structure's order.", "Spin–orbit coupling is left out, which can move the gradients at and beside Au and Sb. In our tests it moved some heavy elements' by next to nothing, and Bi's in Bi₂Se₃ by over half."], "caution": "Some of these results are doubtful; see the notes after them.", "values": {"sites": {"Mg1": {"Vzz_1e21_V_per_m2": -0.33, "asymmetry": 0.92, "isotope": "25Mg", "quadrupole_coupling_size_MHz": 1.57, "highest_NQR_line_MHz": 0.421}, "Mg2": {"Vzz_1e21_V_per_m2": 0.18, "asymmetry": 0.12, "isotope": "25Mg", "quadrupole_coupling_size_MHz": 0.887, "highest_NQR_line_MHz": 0.265}, "Mg3": {"Vzz_1e21_V_per_m2": -0.22, "asymmetry": 0.32, "isotope": "25Mg", "quadrupole_coupling_size_MHz": 1.04, "highest_NQR_line_MHz": 0.305}, "Mg4": {"Vzz_1e21_V_per_m2": 0.42, "asymmetry": 0.11, "isotope": "25Mg", "quadrupole_coupling_size_MHz": 2.01, "highest_NQR_line_MHz": 0.601}, "Mg5": {"Vzz_1e21_V_per_m2": 0.51, "asymmetry": 0.18, "isotope": "25Mg", "quadrupole_coupling_size_MHz": 2.45, "highest_NQR_line_MHz": 0.732}, "Mg6": {"Vzz_1e21_V_per_m2": 0.18, "asymmetry": 0.38, "isotope": "25Mg", "quadrupole_coupling_size_MHz": 0.884, "highest_NQR_line_MHz": 0.258}, "Mg7": {"Vzz_1e21_V_per_m2": -0.26, "asymmetry": 0.32, "isotope": "25Mg", "quadrupole_coupling_size_MHz": 1.27, "highest_NQR_line_MHz": 0.374}, "Mg8": {"Vzz_1e21_V_per_m2": 0.3, "asymmetry": 0.6, "isotope": "25Mg", "quadrupole_coupling_size_MHz": 1.45, "highest_NQR_line_MHz": 0.41}, "Au1": {"Vzz_1e21_V_per_m2": -1.42, "asymmetry": 0.23, "Vzz_axis": "at 22° to its shortest bond (to Mg)", "isotope": "197Au", "quadrupole_coupling_size_MHz": 18.8, "highest_NQR_line_MHz": 9.5}, "Au2": {"Vzz_1e21_V_per_m2": -1.33, "asymmetry": 0.43, "Vzz_axis": "at 19° to its shortest bond (to Mg)", "isotope": "197Au", "quadrupole_coupling_size_MHz": 17.6, "highest_NQR_line_MHz": 9.08}, "Au3": {"Vzz_1e21_V_per_m2": 1.45, "asymmetry": 0.29, "Vzz_axis": "towards a neighbouring Sb", "isotope": "197Au", "quadrupole_coupling_size_MHz": 19.2, "highest_NQR_line_MHz": 9.74}, "Au4": {"Vzz_1e21_V_per_m2": -2.98, "asymmetry": 0.53, "Vzz_axis": "at 22° to its shortest bond (to As)", "isotope": "197Au", "quadrupole_coupling_size_MHz": 39.4, "highest_NQR_line_MHz": 20.6}, "Au5": {"Vzz_1e21_V_per_m2": 2.28, "asymmetry": 0.01, "Vzz_axis": "along its bonds to As and Mg", "isotope": "197Au", "quadrupole_coupling_size_MHz": 30.2, "highest_NQR_line_MHz": 15.1}, "Au6": {"Vzz_1e21_V_per_m2": 2.31, "asymmetry": 0.47, "Vzz_axis": "along its bonds to As and Mg", "isotope": "197Au", "quadrupole_coupling_size_MHz": 30.6, "highest_NQR_line_MHz": 15.9}, "Au7": {"Vzz_1e21_V_per_m2": 3.41, "asymmetry": 0.0, "Vzz_axis": "along its bonds to As and Mg", "isotope": "197Au", "quadrupole_coupling_size_MHz": 45.2, "highest_NQR_line_MHz": 22.6}, "Au8": {"Vzz_1e21_V_per_m2": -2.1, "asymmetry": 0.07, "Vzz_axis": "along its bonds to Mg and Sb", "isotope": "197Au", "quadrupole_coupling_size_MHz": 27.8, "highest_NQR_line_MHz": 13.9}, "Sb1": {"Vzz_1e21_V_per_m2": 1.33, "asymmetry": 0.75, "isotope": "121Sb", "quadrupole_coupling_size_MHz": 17.5, "highest_NQR_line_MHz": 4.83}, "Sb2": {"Vzz_1e21_V_per_m2": 2.11, "asymmetry": 0.36, "isotope": "121Sb", "quadrupole_coupling_size_MHz": 27.7, "highest_NQR_line_MHz": 8.1}, "Sb3": {"Vzz_1e21_V_per_m2": 1.46, "asymmetry": 0.66, "isotope": "121Sb", "quadrupole_coupling_size_MHz": 19.2, "highest_NQR_line_MHz": 5.38}, "Sb4": {"Vzz_1e21_V_per_m2": 2.4, "asymmetry": 0.25, "isotope": "121Sb", "quadrupole_coupling_size_MHz": 31.5, "highest_NQR_line_MHz": 9.33}, "As1": {"Vzz_1e21_V_per_m2": 1.64, "asymmetry": 0.83, "isotope": "75As", "quadrupole_coupling_size_MHz": 12.3, "highest_NQR_line_MHz": 6.82}, "As2": {"Vzz_1e21_V_per_m2": -1.55, "asymmetry": 0.63, "isotope": "75As", "quadrupole_coupling_size_MHz": 11.7, "highest_NQR_line_MHz": 6.21}, "As3": {"Vzz_1e21_V_per_m2": -1.65, "asymmetry": 0.12, "isotope": "75As", "quadrupole_coupling_size_MHz": 12.4, "highest_NQR_line_MHz": 6.22}, "As4": {"Vzz_1e21_V_per_m2": -1.83, "asymmetry": 0.59, "isotope": "75As", "quadrupole_coupling_size_MHz": 13.8, "highest_NQR_line_MHz": 7.28}}}, "structure": {"cell": {"a": 10.999, "b": 4.507, "c": 10.995, "beta": 109.72}, "sites": [["Mg", "1a", 0, 0, 0], ["Mg", "1a", 0.2407, 0, 0.752], ["Mg", "1a", 0.4919, 0, 0.506], ["Mg", "1a", 0.7526, 0, 0.2675], ["Mg", "1b", 0.1231, 0.5, 0.3878], ["Mg", "1b", 0.3777, 0.5, 0.1335], ["Mg", "1b", 0.6128, 0.5, 0.874], ["Mg", "1b", 0.8728, 0.5, 0.6309], ["Au", "1a", 0.2444, 0, 0.5083], ["Au", "1a", 0.505, 0, 0.2623], ["Au", "1a", 0.7455, 0, 0.0063], ["Au", "1a", 0.9962, 0, 0.7533], ["Au", "1b", 0.1241, 0.5, 0.1259], ["Au", "1b", 0.3629, 0.5, 0.8757], ["Au", "1b", 0.6145, 0.5, 0.6243], ["Au", "1b", 0.8758, 0.5, 0.3876], ["Sb", "1a", 0.2489, 0, 0.2562], ["Sb", "1a", 0.4933, 0, 0.0046], ["Sb", "1a", 0.743, 0, 0.7526], ["Sb", "1b", 0.8731, 0.5, 0.1325], ["As", "1a", 0.9978, 0, 0.5091], ["As", "1b", 0.1188, 0.5, 0.8763], ["As", "1b", 0.3668, 0.5, 0.6292], ["As", "1b", 0.6253, 0.5, 0.3834]], "relaxed_in": "r²SCAN", "starting_structure": "a calculated one from the Open Quantum Materials Database"}, "ground_state": {"method": "r²SCAN", "program": "dft", "energy_above_hull_meV_per_atom": 30, "magnetic_order": "none"}, "notes_on_the_results": {"notes": ["At Au1, a coarser mesh of k-points changes the gradient by 6%.", "At Au2, a coarser mesh of k-points changes the gradient by 9%.", "At Au3, a coarser mesh of k-points changes the gradient by 11%.", "At Au5, a coarser mesh of k-points changes the gradient by 6%.", "At Au6, a coarser mesh of k-points changes the gradient by 5%.", "At Au8, a coarser mesh of k-points changes the gradient by 7%.", "By Löwdin's projections in the DFT code, Au4's d orbitals hold 9.72 electrons, and dxy + dx²−y² − (dxz + dyz)/2 − dz² is 0.00, with z along the axis of Vzz; Au6's d orbitals hold 9.72 electrons, and dxy + dx²−y² − (dxz + dyz)/2 − dz² is 0.00, with z along the axis of Vzz; Au7's d orbitals hold 9.72 electrons, and dxy + dx²−y² − (dxz + dyz)/2 − dz² is 0.00, with z along the axis of Vzz. These counts move charge from anions to cations, so they compare only between sites with like neighbours, and to about 0.03 electron. A positive imbalance makes Vzz more positive, but uneven p orbitals, which aren't counted, often outweigh it.", "The gradient at Au1, Au2, Au3, Au4, Au5, Au6, Au7 and Au8 is less sure than the known error says. Those of linear gold(I) were 11 to 38% too small, and those of square-planar gold(III) up to 1.9 mm/s off, most of all where the measured one is near zero.", "At Mg1, Mg2, Mg3, Mg4, Mg5, Mg6, Mg7, Mg8, Sb1, Sb2, Sb3, Sb4, As1, As2, As3 and As4, a coarser mesh of k-points may change the gradient by up to a quarter, or by 0.04 × 10²¹ V/m² where it is small.", "Where the asymmetry is near 1, Vzz's sign and axis say little."]}, "run_times": {"this_property": ["r²SCAN single point with electric field gradients (24 atoms, 350 k-points): 4.6 min on 16 vCPUs (Intel Xeon).", "r²SCAN single point with electric field gradients on a coarser k-mesh as a check (24 atoms, 180 k-points): 89 s on 16 vCPUs (Intel Xeon).", "r²SCAN single point (24 atoms, 180 k-points): 1.7 min on 16 vCPUs (Intel Xeon).", "Together these used 2.1 vCPU-hours."]}}